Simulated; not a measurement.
{"formula": "Be2C", "space_group": "Fm-3m", "property": "relaxed structure and ground state", "method": {"name": "PBEsol", "program": "VASP 6.6.1", "in_general": "The crystal is relaxed with density functional theory in VASP, a plane-wave PAW code, using PBEsol, a GGA functional, with spin. DFT starts from a learned potential's guess (PET-MAD or PET-OMat) where that lies near the starting structure, and from the starting structure too where the guess goes far. A few collinear magnetic orders are tried wherever a moment survives, and the relaxation keeps the starting symmetry unless such an order lowers it. All this is at 0 K, for perfectly ordered crystals, without zero-point energy, spin–orbit coupling, a Hubbard U or long-range dispersion forces. VASP gives the energies, forces and stresses, and our own optimiser moves the atoms and the cell, with the stress corrected for the finite cutoff."}, "values": {"volume_Å3_per_atom": 6.7, "density_g_per_cm3": 2.48, "formation_energy_eV_per_atom": -0.253, "band_gap_eV": 1.07, "least_direct_gap_eV": 4.09, "magnetic_order": "none"}, "structure": {"cell": {"a": 4.316}, "sites": [["Be", "8c", 0.25, 0.25, 0.25], ["C", "4a", 0, 0, 0]], "relaxed_in": "PBEsol", "starting_structure": "a measured one from the Crystallography Open Database", "before_relaxation": {"space_group": "Fm-3m", "cell": {"a": 4.33}, "sites": [["Be", "8c", 0.25, 0.25, 0.25], ["C", "4a", 0, 0, 0]]}}, "measured": ["Measured at an unlisted temperature: a = 4.330 Å (Wyckoff, Crystal Structures, volume 1, 1963; COD 9009053). The relaxed volume is 1.0% smaller."], "notes_on_the_results": {"notes": ["Relaxed Be₂C: space group Fm-3m, 3 atoms in the primitive cell, 6.70 Å³ per atom, 2.48 g/cm³", "Neighbours: Be has 4 C at 1.87 Å [BeC₄ tetrahedron]. C has 8 Be at 1.87 Å [CBe₈ cube]. The shortest Be–Be distance is 2.16 Å.", "Formation energy: −0.253 eV per atom, from hcp Be (space group P6_3/mmc) and graphite (space group P6_3/mmc).", "Magnetism: no moments survive from a start with parallel spins.", "Band gap (PBEsol): 1.07 eV, indirect, from Γ to X. The least direct gap is 4.09 eV, at Γ."]}, "run_times": {"this_calculation": ["VASP, PBEsol single point, 2 runs (3 atoms): 4 s (10×10×10 k-mesh) and 5 s (6×6×6 k-mesh, spin-polarised, light settings) on 16 vCPUs.", "The learned potential PET-OMat, finite-difference Hessian to precondition DFT's relaxation (3 atoms): 12 s on 4 vCPUs (AMD EPYC).", "VASP, PBEsol relaxation (3 atoms, 6×6×6 k-mesh, 3 steps): 7 s on 16 vCPUs (AMD EPYC).", "VASP, PBEsol single point with band energies (3 atoms, 432 k-points, bands at 142 k-points): 10 s on 16 vCPUs (AMD EPYC).", "Together these used 7.7 vCPU-minutes."]}}